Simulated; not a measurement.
{"formula": "Hf5ZnSn3", "space_group": "P6_3/mcm", "property": "electric field gradients and quadrupole couplings", "method": {"name": "r²SCAN", "program": "dft", "known_error": "In our tests on 74 crystals, 83 quadrupole couplings of various elements lay typically 10% from the measured ones, and within 25% four times in five, though small ones can be far off."}, "notes": ["Spin–orbit coupling is left out, which can move the gradients at and beside Hf and Sn. In our tests it moved some heavy elements' by next to nothing, and Bi's in Bi₂Se₃ by over half."], "caution": "Some of these results are doubtful; see the notes after them.", "structure": {"cell": {"a": 8.573, "c": 5.806}, "sites": [["Hf", "4d", "1/3", "2/3", 0], ["Hf", "6g", 0.2665, 0, 0.25], ["Zn", "2b", 0, 0, 0], ["Sn", "6g", 0.6137, 0, 0.25]], "relaxed_in": "r²SCAN", "starting_structure": "a calculated one from the Open Quantum Materials Database"}, "values": {"sites": null}, "ground_state": {"method": "r²SCAN", "program": "dft", "energy_above_hull_meV_per_atom": 0, "magnetic_order": "none"}, "notes_on_the_results": {"notes": ["The gradients are for atoms at rest. Vzz is the tensor's principal value of largest size, in 10²¹ V/m², and η its asymmetry. C_Q is the size of eQVzz/h, for ⁶⁷Zn, which has spin 5/2 and Q = +122 mb (Stone, IAEA, INDC(NDS)-0833, 2021). A site's number counts its element's sites in the structure's order. None is given as a value, since a gradient at Zn didn't settle.", "The gradient at Zn didn't settle, since its Vzz of about +0.56 changes by 0.15 on a coarser mesh of k-points.", "Vzz at other sites: Hf1 −4.79, Hf2 −1.96, Sn +6.79 (with η = 0.95, so of unsure sign).", "At another element's site that isn't called unsure, a coarser mesh of k-points may change the gradient by up to a quarter, or by 0.04 × 10²¹ V/m² where it is small."]}, "run_times": {"this_property": ["r²SCAN single point with electric field gradients, 2 runs (18 atoms): 19 s (324 k-points) and 59 s (704 k-points) on 16 vCPUs (Intel Xeon)."]}}